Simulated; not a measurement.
{"formula": "SrFe5P3", "space_group": "Cmcm", "property": "electric field gradients and quadrupole couplings", "method": {"name": "r²SCAN", "program": "dft", "known_error": "In our tests on 74 crystals, none a known magnet or with a U, 83 quadrupole couplings lay typically 10% from the measured ones, but small ones can be far off, and in four salts with nearly degenerate d orbitals Fe's Mössbauer splittings were mostly 1.6 to 3 times too large."}, "notes": ["The gradients are for atoms at rest. Vzz is the tensor's principal value of largest size. A coupling is the size of eQVzz/h, for the isotope's tabulated quadrupole moment Q (Stone, IAEA, INDC(NDS)-0833, 2021). A site's number counts its element's sites in the structure's order.", "The gradients are those of the magnetic state, whose order, uneven filling of the orbitals or slight distortion can give a site a gradient or an asymmetry that the structure's symmetry forbids. Where it makes a site's atoms differ, the largest is given. An NQR line leaves out the hyperfine field of that order, which would split it.", "The remaining notes are on the crystal's structure and ground state.", "r²SCAN puts the magnetic metals Cr, Fe and Co too low in energy beside many of their compounds, so one that has been made can seem unstable, most of all where that element is among its competing phases.", "r²SCAN can give a metal moments that are too large, or that the real one lacks, and can choose the wrong order."], "caution": "Some of these results are doubtful; see the notes after them.", "values": {"sites": {"Sr": {"Vzz_1e21_V_per_m2": 1.14, "asymmetry": 0.24, "Vzz_axis": "along a", "isotope": "87Sr", "quadrupole_coupling_size_MHz": 8.44, "highest_NQR_line_MHz": 1.4}, "Fe1": {"Vzz_1e21_V_per_m2": -6.89, "asymmetry": 0.99}, "Fe2": {"Vzz_1e21_V_per_m2": -2.63, "asymmetry": 0.89}, "Fe3": {"Vzz_1e21_V_per_m2": -2.0, "asymmetry": 0.46}, "P1": {"Vzz_1e21_V_per_m2": 0.45, "asymmetry": 0.33}, "P2": {"Vzz_1e21_V_per_m2": -1.77, "asymmetry": 0.16}}}, "structure": {"cell": {"a": 3.65, "b": 12.013, "c": 11.929}, "sites": [["Sr", "4c", 0, 0.1599, 0.25], ["Fe", "4a", 0, 0, 0], ["Fe", "8f", 0, 0.1886, 0.5643], ["Fe", "8f", 0, 0.4444, 0.1438], ["P", "4c", 0, 0.8771, 0.25], ["P", "8f", 0, 0.3769, 0.5472]], "relaxed_in": "r²SCAN", "starting_structure": "a guess, made by putting other elements into another crystal's structure, and relaxing or resizing it with learned potentials"}, "ground_state": {"method": "r²SCAN", "program": "dft", "energy_above_hull_meV_per_atom": 61, "magnetic_order": "antiferromagnetic"}, "notes_on_the_results": {"notes": ["At Fe1, Fe2, Fe3, P1 and P2, a coarser mesh of k-points may change the gradient by up to a quarter, or by 0.04 × 10²¹ V/m² where it is small.", "Where the asymmetry is near 1, Vzz's sign and axis say little."]}, "run_times": {"this_property": ["r²SCAN single point with electric field gradients, 2 runs (36 atoms, spin-polarised): 2.3 min (108 k-points) and 3.7 min (180 k-points) on 16 vCPUs (Intel Xeon)."]}}